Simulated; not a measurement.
{"formula": "Pd2S3", "space_group": "Cmcm", "property": "effective masses", "method": {"name": "r²SCAN+rVV10 without spin–orbit coupling or phonons, as the bare bands' conductivity masses, averaged over each edge's carriers at 300 K", "program": "The DFT code and BoltzTraP2 26.3.1"}, "notes": ["The layers lie in the ac plane.", "A carrier's mass is the harmonic mean over directions.", "The distance to the next band is the least at one k-point, among the states within 0.1 eV of the edge.", "Coordinates of k are in the reciprocal axes of the conventional cell."], "caution": "Some of these results are doubtful; see the notes after them.", "structure": {"cell": {"a": 5.87, "b": 11.967, "c": 5.685}, "sites": [["Pd", "8d", 0.25, 0.25, 0], ["S", "4c", 0, 0.1435, 0.25], ["S", "8g", 0.1769, 0.4004, 0.25]], "relaxed_in": "r²SCAN+rVV10", "starting_structure": "a calculated one from the Open Quantum Materials Database"}, "values": {"electron_mass_mₑ": 0.89, "electron_masses_by_direction_mₑ": {"along c": 0.53, "along a": 1.1, "along b": 1.6}, "electron_mass_within_layers_mₑ": 0.72, "electron_density_of_states_mass_mₑ": 2.5, "effective_density_of_conduction_states_at_300_K_per_cm3": 1e+20, "conduction_bottom_at": "near k = (0.6, 0, 0.46)", "distance_to_the_next_conduction_band_eV": 0.0, "hole_mass_mₑ": 0.48, "hole_masses_by_direction_mₑ": {"along a": 0.18, "along b": 2.5, "along c": 5.0}, "hole_mass_within_layers_mₑ": 0.34, "hole_density_of_states_mass_mₑ": 1.3, "effective_density_of_valence_states_at_300_K_per_cm3": 3.6e+19, "valence_top_at": "zone-boundary point k = (0, 1, 0)", "distance_to_the_next_valence_band_eV": 0.53}, "ground_state": {"method": "r²SCAN+rVV10", "program": "dft", "energy_above_hull_meV_per_atom": 74, "magnetic_order": "none"}, "notes_on_the_results": {"notes": ["HSE06 puts the conduction bottom at zone-boundary point k = (0, 1, 0), so the electrons' masses may differ from these.", "The gap of these bands, 0.36 eV, is well under HSE06's with spin–orbit coupling, 1.08, so a light band's mass is probably too light.", "A check of the slopes at some points suggests that the interpolation makes the electrons about 7% too light.", "The remaining notes are on the crystal's structure and ground state.", "In r²SCAN+rVV10, a gap as narrow as this crystal's is often half the real one, or less."], "on_the_method": {"known_error": "These bands' gap is far from HSE06's, which our tests don't cover, and a light band's mass can then be off by a factor of two or more."}}, "run_times": {"this_property": ["r²SCAN+rVV10 single point with band energies, 6 runs (10 atoms, 128 k-points): from 8 s (bands at 58 k-points) to 17 s (bands at 255 k-points) on 16 vCPUs (AMD EPYC), summing to 76 s.", "r²SCAN+rVV10 single point with band energies (10 atoms, 128 k-points, bands at 1 k-point): 9 s on 4 vCPUs (AMD EPYC).", "BoltzTraP2, band interpolation and Boltzmann transport (10 atoms, 4 bands, 801 irreducible k-points): 26 s on 4 vCPUs (AMD EPYC).", "Together these used 23 vCPU-minutes."]}}